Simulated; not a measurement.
{"step": "CHC* → CH* + C*", "covered_by": "O*, 7 in the cell, or 6.2 a nm²", "face": "Mo(110)", "about": "Part of a network of reactions for the thermal atomic layer deposition of Mo on itself. The slab was cut from the crystal at rev-vdW-DF2's lattice (a = 3.149 Å), and is 6.7 Å thick, with its lowest 50% of atoms held. In rev-vdW-DF2's tests of this slab with Cl, CO and an adatom, a finer k-mesh than the energies' moved an energy of adsorption by up to 0.03 eV (1.5%), a wider cell (where the site was the same) by 0.02 eV (0.8%), and more held layers by 0.02 eV (0.9%), where the percentages are of those energies' mean size. ", "method": "Plane-wave PAW DFT in our DFT code. rev-vdW-DF2 made the structures and vibrations, from starts that learned potentials proposed, and r²SCAN+rVV10, optB88-vdW and RPBE are single points on those structures. optB88-vdW is close kin to rev-vdW-DF2, so their agreement shows little. RPBE has no dispersion, so it binds large fragments too weakly, to the slab and to each other. A star marks what is adsorbed. Energies are electronic, with no zero-point energy unless they say so. PET-MAD ran with D3 dispersion. The slab is Mo64, with its lowest 32 atoms held, in a cell of 1.12 nm² by 22.5 Å, with a dipole correction. Its k-mesh is 2×2 shifted for structures and 3×3 for energies, which are extrapolated from a Gaussian smearing of 0.2 eV. Each energy had a search for lower electronic states. rev-vdW-DF2's also tested for a magnet, and the other methods have spin only where it found one. In a bond or a structure the slab's atoms are marked (s) and the layer's (l), and z is from the slab's highest atom under the layer alone. Atoms count as bonded within 1.22 times the sum of their covalent radii plus 0.1 Å, and hollows of different stacking aren't told apart. Wavenumbers are with the slab held still, so by the reduced mass the stretch of a bond to one of its atoms is too low, by up to about half where that atom is much the lighter. The layer is held still too, so the stretch of a heavy atom's bond to one of its light atoms can be several times too low. The layer's copies are spectators, and whatever the equation names is added to them. Every structure has that same count, which stay whole on the slab but are arranged anew, and its energy is taken against the layer alone, as its own search arranged it, which needn't be the lowest way. What is added can squeeze the spectators into the rest of a small cell, which can cost more than on a wide face at this coverage. Only a metal atom that is added, bare or in a complex, may bond to spectators, and not if one of its ligands is their like. Any other bond to one counts as another species, and so as another step. Whether such a layer would form, or last at a process's temperature, isn't tested here. Each reactant and product is at its lowest found, in a cell of its own with the whole layer.", "the_layer_alone_in_rev-vdW-DF2": {"copies_by_their_bonds": {"O to 3 Mo": 7}}, "search": "The learned potential PET-MAD began 18 scans and 40 guesses with the bonds half made, tried tops in 112 further arrangements of the spectators, and refined the lowest. DFT tried 3 of its lowest paths, and a lower one may exist. Moves between sites, of the spectators too, are taken to be faster than the step.", "known_errors": ["Against 15 barriers of small molecules on Ru, Rh, Ir and NiAl, derived from measurements (three are those of functionals that match molecular beams, one of them RPBE), the mean absolute error was 0.41 eV (46% of the mean size) in rev-vdW-DF2, 0.50 (55%) in r²SCAN+rVV10, 0.35 (39%) in optB88-vdW and 0.16 (18%) in RPBE. On average rev-vdW-DF2 put the 7 from the gas 0.56 eV (77%) too low, the 5 splittings on the surface 0.29 eV (31%) too low and the 3 recombinations 0.28 eV (22%) too high. In rev-vdW-DF2, 29 differences between them of over 0.2 eV (0.87 on average) were 58% off, and 86% had the right sign. So rev-vdW-DF2 missed our pass mark (0.2 eV and 25%, with differences under 50% off and 85% right in sign). RPBE met it. Trends between faces are barely tested. No measured case had a halogen, a precursor or a large ligand, or was on Mo or a silicide.", "That check is of clean faces. Among spectators only two values were checked, water's binding among O on Ru and CO's barrier to burning among O on Rh (with 0.44 of a layer, against the measured 0.5), and the mean absolute error was 0.18 eV (20% of the mean size) in rev-vdW-DF2, 0.33 (37%) in r²SCAN+rVV10, 0.18 (21%) in optB88-vdW and 0.27 (30%) in RPBE. These are too few for a pass.", "A lower arrangement may exist. A fragment that is no step's reactant has seldom had such a start.", "Of 161 random states and tops on covered faces, a search twice as long from another seed found one lower by over 0.1 eV for 29 (18%), by 1.12 eV at most, and only a higher one for 25. It found one for 1 of the 2 that had none.", "In 14 random cases with no spin in the narrower cells, VASP's r²SCAN+rVV10 gave the saddles' heights over their two ends within 0.008 eV of this program's on average (1.0% of their mean size), and 0.04 eV at worst."], "outcome": "The top is a saddle that was converged on DFT's forces, with a negative curvature along its mode. DFT relaxations from its two sides gave the structures before and after it. Those could stop at 0.05 eV/Å, so either may be a shelf and no true minimum.", "top_above_the_reactants_eV": {"covered": {"rev-vdW-DF2": 1.33, "r²SCAN+rVV10": 1.48, "optB88-vdW": 1.39, "RPBE": 1.4, "range": "0.15 eV, 11% of their mean size (0.15 eV without RPBE)"}, "clean": {"rev-vdW-DF2": 1.32, "r²SCAN+rVV10": 1.32, "optB88-vdW": 1.31, "RPBE": 1.3}}, "top_above_the_products_eV": {"covered": {"rev-vdW-DF2": 1.68, "r²SCAN+rVV10": 1.81, "optB88-vdW": 1.63, "RPBE": 1.6, "range": "0.21 eV, 12% of their mean size (0.18 eV without RPBE)"}, "clean": {"rev-vdW-DF2": 1.32, "r²SCAN+rVV10": 1.4, "optB88-vdW": 1.29, "RPBE": 1.2}}, "reaction_energy_eV": {"covered": {"rev-vdW-DF2": -0.35, "r²SCAN+rVV10": -0.33, "optB88-vdW": -0.24, "RPBE": -0.2, "range": "0.15 eV, 54% of their mean size (0.11 eV without RPBE)", "signs": "agree"}, "clean": {"rev-vdW-DF2": 0.0, "r²SCAN+rVV10": -0.08, "optB88-vdW": 0.02, "RPBE": 0.1}}, "rise_of_the_top_from_the_clean_face_eV": {"rev-vdW-DF2": 0.71, "r²SCAN+rVV10": 0.87, "optB88-vdW": 0.82, "RPBE": 0.88, "range": "0.17 eV, 21% of their mean size (0.16 eV without RPBE)", "signs": "agree"}, "rates": {"about": "By transition-state theory, at kT/h over the highest in free energy of the top and the two sides, with no tunnelling, diffusion or count of equivalent paths. Where two fragments meet, a constant is per site, and is to be multiplied by both coverages. The adsorbate's atoms vibrate harmonically on a rigid slab, with imaginary modes and those under 50 cm⁻¹ raised to that, which understates the entropy of what is loosely bound. They leave out the layer's own vibrations and the entropy of its arrangements.", "°C": [200, 300, 400], "forward": {"rev-vdW-DF2_zero_point_change_to_the_top_eV": -0.08, "rev-vdW-DF2_prefactor_over_the_top_at_300_°C_per_s": "1.0e+13", "log10_rate_constant_per_s": {"rev-vdW-DF2": [-0.5, 1.9, 3.6], "r²SCAN+rVV10": [-2.0, 0.6, 2.5], "optB88-vdW": [-1.1, 1.4, 3.2], "RPBE": [-1.2, 1.4, 3.1], "range": [1.5, 1.3, 1.1], "range_without_RPBE": [1.5, 1.3, 1.1]}}, "backward": {"rev-vdW-DF2_zero_point_change_to_the_top_eV": -0.03, "rev-vdW-DF2_prefactor_over_the_top_at_300_°C_per_s": "7.4e+12", "log10_rate_constant_per_s": {"rev-vdW-DF2": [-4.8, -1.7, 0.5], "r²SCAN+rVV10": [-6.1, -2.8, -0.4], "optB88-vdW": [-4.2, -1.2, 0.9], "RPBE": [-3.9, -0.9, 1.2], "range": [2.2, 1.9, 1.6], "range_without_RPBE": [1.9, 1.6, 1.3]}}}, "in_rev-vdW-DF2": {"apart": {"CHC*": "C to 3 Mo (×2)", "CH*": "C to 4 Mo", "C*": "C to 5 Mo"}, "along_the_path": {"before": {"eV_against_the_top_on_the_structures_mesh": -0.73, "parting_C1–C2_Å": 1.38, "bonded": "C to 3 Mo; C to 2 Mo"}, "top": {"eV_against_the_top_on_the_structures_mesh": 0.0, "parting_C1–C2_Å": 1.91, "bonded": "C to 4 Mo; C to 3 Mo"}, "after": {"eV_against_the_top_on_the_structures_mesh": -1.68, "parting_C1–C2_Å": 2.99, "bonded": "C to 5 Mo; C to 4 Mo"}}, "at_the_top": {"bonds_to_the_slab_Å": {"C1–Mo(s)": [2.01, 2.05, 2.14, 2.15], "C2–Mo(s)": [2.04, 2.08, 2.47]}, "own_bonds_Å": {"C1–C2": 1.91, "C2–H3": 1.1}, "bader_charge_e": -1.66, "bader_charges_e": {"C1": -1.08, "C2": -0.69, "H3": 0.1}, "work_function_eV": {"the_layer_alone": 5.21, "with_it": 5.23}, "wavenumbers_cm-1": "400i 272 444 468 564 676 691 757 3010", "to_the_nearest_spectators_Å": ["C2–O(l) 3.08", "C2–O(l) 3.24", "C1–O(l) 3.43"], "structure_Å": "C1 0.00 0.00 0.62; C2 1.74 0.25 1.38; H3 1.75 0.22 2.47; Mo(s) -1.72 1.13 -0.01; Mo(s) -1.23 -1.52 0.00; Mo(s) 1.01 1.62 -0.01; Mo(s) 1.62 -1.25 -0.02; Mo(s) 3.63 1.14 0.05; O(l) 1.23 3.28 1.17; O(l) 1.38 -2.96 1.15; O(l) -1.36 -3.09 1.22"}}, "run_times": ["a search for a fragment's layers with the learned potential PET-MAD (89 atoms): 1,288 s on 16 vCPUs (AMD EPYC).", "anneals by molecular dynamics, and relaxations with a learned potential, and not DFT (71 atoms): 128 s on one shared H100.", "relaxations with a learned potential, and not DFT (71 atoms): 1 s on one shared H100.", "rev-vdW-DF2 relaxation of a slab in our DFT code, 5 runs (71 atoms): 40 to 139 s each on 16 vCPUs (AMD EPYC, Intel Xeon).", "rev-vdW-DF2 single point on a slab in our DFT code, with a search for lower electronic states, 3 runs (71 to 74 atoms): 17 to 360 s each on 16 vCPUs (AMD EPYC).", "a search for a fragment's poses with the learned potential PET-MAD (67 atoms): 67 s on 16 vCPUs (AMD EPYC).", "a search for a step's saddles with the learned potential PET-MAD, 2 runs (67 to 74 atoms): 172 to 971 s each on 16 vCPUs (AMD EPYC).", "a search for a fragment's poses among spectators with the learned potential PET-MAD (74 atoms): 174 s on 16 vCPUs (AMD EPYC).", "rev-vdW-DF2 search for a saddle and its ends in our DFT code, with the learned potential PET-MAD choosing the steps (74 atoms): 961 s on 16 vCPUs (Intel Xeon).", "r²SCAN+rVV10 single point on a slab in our DFT code, with a search for lower electronic states, 2 runs (71 to 74 atoms): 104 to 205 s each on 16 vCPUs (AMD EPYC).", "optB88-vdW single point on a slab in our DFT code, with a search for lower electronic states, 2 runs (71 to 74 atoms): 49 to 76 s each on 16 vCPUs (AMD EPYC, Intel Xeon).", "RPBE single point on a slab in our DFT code, with a search for lower electronic states, 2 runs (71 to 74 atoms): 34 to 102 s each on 16 vCPUs (AMD EPYC).", "rev-vdW-DF2 force constants of an adsorbate by finite differences in our DFT code (74 atoms): 632 s on 16 vCPUs (AMD EPYC)."]}